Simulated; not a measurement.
{"formula": "BaSc2As2", "space_group": "I4/mmm", "property": "magnetic moments under pressure", "method": {"name": "r²SCAN+rVV10, from cells of slightly less and more volume with the shape and atoms relaxed, at 0 K", "program": "dft", "known_error": "In our tests of r²SCAN on three strongly magnetic metals, the net moment's fall with pressure was within 12% of the measured one in two of them, but three times too small in YFe₂, and in 29 crystals whose d ln m/d ln V was 1 or more, another meta-GGA found no magnetic order in half, and typically differed by a factor of two in the rest."}, "notes": ["The remaining notes are on the crystal's structure and ground state.", "r²SCAN+rVV10 can give a metal moments that are too large, or that the real one lacks, and can choose the wrong order."], "caution": "Some of these results are doubtful; see the notes after them.", "values": {"log_moment_slope_with_log_volume": 0.27, "hydrostatic_bulk_modulus_GPa": 46.9}, "structure": {"cell": {"a": 4.41, "c": 13.724}, "sites": [["Ba", "2a", 0, 0, 0], ["Sc", "4d", 0, 0.5, 0.25], ["As", "4e", 0, 0, 0.3659]], "relaxed_in": "r²SCAN+rVV10", "starting_structure": "a calculated one from the Alexandria database"}, "ground_state": {"method": "r²SCAN+rVV10", "program": "dft", "energy_above_hull_meV_per_atom": 70, "magnetic_order": "antiferromagnetic"}, "notes_on_the_results": {"notes": ["With 2% less and more volume (steps of 0.02 in ln V), and the shape and atoms relaxed, in the same magnetic order, the pressure changes by +0.98 and −0.90 GPa, which is a bulk modulus of 46.9 GPa. Each 1% of volume changes a by 0.29% and c by 0.42%.", "The integral of the spin density's size, which is 0.37 μB per atom, changes by −0.58% when squeezed and by +0.48% when stretched, so d ln m/d ln V is 0.27.", "Its elastic constants didn't settle whether the structure is mechanically stable, and these results are for it with its symmetry kept."]}, "run_times": {"this_property": ["r²SCAN+rVV10 relaxation in a fixed cell, 5 runs (10 atoms, 324 k-points, spin-polarised): from 24 s (1 step) to 41 s (2 steps) on 16 vCPUs (Intel Xeon), summing to 2.4 min."]}}